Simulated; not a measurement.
{"formula": "BaMgSe2", "space_group": "Cmcm", "property": "Bader charges", "method": {"name": "r²SCAN+rVV10, with Bader's analysis of the density", "program": "our DFT code", "known_error": "In our tests on over 100 crystals, our DFT code's and VASP's mean charges of an element differed by 0.01 e in the median, and by about 0.3 e at most, in perchlorates, where our DFT code's match a calculation with all the electrons."}, "notes": ["A Bader charge is not an oxidation state: in a salt it's usually smaller, and in an alloy it also counts how the atoms share the space.", "Our own script averages the atoms' charges, and gives any maximum of the density on a bond between two like atoms of a non-metal or metalloid to those atoms.", "The remaining notes are on the crystal's structure and ground state.", "The gap in r²SCAN+rVV10 is typically 20 to 30% too narrow, by our tests."], "structure": {"cell": {"a": 4.306, "b": 14.663, "c": 7.44}, "sites": [["Ba", "4c", 0, 0.3818, 0.25], ["Mg", "4c", 0, 0.1177, 0.25], ["Se", "4a", 0, 0, 0], ["Se", "4c", 0, 0.7117, 0.25]], "relaxed_in": "r²SCAN+rVV10", "starting_structure": "a calculated one, made by putting other elements into a structure from the Materials Project or the Crystallography Open Database and relaxing it with the learned potential PET-OMat"}, "values": {"mean_charges_e": {"Ba": 1.47, "Mg": 1.65, "Se": -1.56}, "mean_basin_volumes_Å3": {"Ba": 27.9, "Mg": 6.6, "Se": 41.5}}, "ground_state": {"method": "r²SCAN+rVV10", "program": "our DFT code", "energy_above_hull_meV_per_atom": 28, "magnetic_order": "none"}, "run_times": {"this_property": ["Our DFT code, r²SCAN+rVV10 single point with Bader charges (8 atoms, 160 k-points): 20 s on 4 vCPUs (AMD EPYC)."]}}